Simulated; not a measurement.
{"formula": "AgS2O6F2", "space_group": "P-1", "property": "band gap and magnetic moments under pressure", "method": {"name": "r²SCAN+rVV10, from cells of slightly less and more volume with the shape and atoms relaxed, at 0 K", "program": "dft", "known_error": "In our tests of r²SCAN on nine mostly stiff crystals without moments, the gap's dE/d ln V was on average 1.0 eV from the measured one and its dE/dP 7 meV per GPa, though a soft crystal's error per GPa can be many times that, and those tests say nothing of a magnet's slopes."}, "notes": ["Its molecules, chains or layers are only weakly bound to one another, so the modulus, and any slope per GPa, is rough.", "The remaining notes are on the crystal's structure and ground state.", "Without a U, the gap in r²SCAN+rVV10 of a compound with moments on an open d shell can be several times too narrow.", "r²SCAN+rVV10 can choose the wrong magnetic order, or give one to a crystal that really has none."], "caution": "Some of these results are doubtful; see the notes after them.", "values": {"gap_slope_with_pressure_meV_per_GPa": -16.9, "gap_slope_with_log_volume_eV": 0.32, "least_direct_gap_slope_with_log_volume_eV": 0.17, "log_moment_slope_with_log_volume": -0.08, "hydrostatic_bulk_modulus_GPa": 19.1}, "structure": {"cell": {"a": 4.903, "b": 5.091, "c": 7.015, "alpha": 92.54, "beta": 91.32, "gamma": 118}, "sites": [["Ag", "1a", 0, 0, 0], ["S", "2i", 0.3393, 0.679, 0.7581], ["O", "2i", 0.0537, 0.6808, 0.8115], ["O", "2i", 0.3502, 0.4093, 0.793], ["O", "2i", 0.3842, 0.0429, 0.1823], ["F", "2i", 0.3268, 0.6895, 0.5365]], "relaxed_in": "r²SCAN+rVV10", "starting_structure": "a calculated one from the Alexandria database"}, "ground_state": {"method": "r²SCAN+rVV10", "program": "dft", "energy_above_hull_meV_per_atom": 0, "band_gap_eV": 0.81, "magnetic_order": "antiferromagnetic"}, "notes_on_the_results": {"notes": ["With 2% less and more volume (steps of 0.02 in ln V), and the shape and atoms relaxed, in the same magnetic order, the pressure changes by +0.42 and −0.35 GPa, which is a bulk modulus of 19.1 GPa. Each 1% of volume changes a by 0.17%, b by 0.40% and c by 0.44%, and the angles too.", "The r²SCAN+rVV10 gap changes by −6 meV when squeezed and by +7 meV when stretched, so dE/d ln V is 0.32 eV and dE/dP is −16.9 meV per GPa.", "The least direct gap changes by −3 meV when squeezed and by +4 meV when stretched, so its dE/d ln V is 0.17 eV and its dE/dP is −9.1 meV per GPa.", "The integral of the spin density's size, which is 0.09 μB per atom, changes by +0.16% when squeezed and by −0.15% when stretched, so d ln m/d ln V is −0.08.", "A slope of under 1 eV in the volume is within the method's error, so even its sign is unsure.", "The remaining notes are on the crystal's structure and ground state.", "The crystal's relaxation began in space group P-3 with 11 atoms in the primitive cell, and didn't keep that symmetry."]}, "run_times": {"this_property": ["r²SCAN+rVV10 relaxation in a fixed cell, 11 runs (22 atoms, 144 k-points, spin-polarised): from 23 s (1 step) to 72 s (7 steps) on 16 vCPUs, summing to 8.7 min.", "r²SCAN+rVV10 single point with band energies, 3 runs (22 atoms, 144 k-points, spin-polarised): from 46 s (bands at 68 k-points) to 48 s (bands at 83 k-points) on 16 vCPUs (AMD EPYC), summing to 2.3 min.", "Together these used 2.9 vCPU-hours."]}}